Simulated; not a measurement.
{"formula": "MgAu4Zn5", "space_group": "C2/m", "property": "relaxed structure and formation energy", "method": {"name": "r²SCAN", "program": "dft", "known_error": "On alloys and other crystals with few anions or none in our tests, it missed measured formation enthalpies by 0.05 eV per atom and volumes by 1.5% on average. Its competing phases and elements may have used any of our builds. Put on one zero, their energies agreed within 0.13 meV per atom in nine of ten, but about one magnetic run in fifty ended in another state."}, "notes": ["A learned potential took the relaxation's first steps, and DFT finished it. No distortion of lower symmetry was looked for, except any that an order of spins or orbitals brings, so the crystal may be unstable against one.", "The values with spin–orbit coupling rest on a further run, with no atom moved. All the others leave it out.", "The hull is built from a list of measured and predicted phases of these elements, in the same method. Most of those were relaxed by a learned potential and then loosely by DFT, which in a few left the potential's cell as it was.", "In our tests the cohesive energies of 22 transition metals missed by 0.4 eV per atom on average, and a compound carries its elements' errors in proportion.", "The states at the Fermi level are averaged over about 0.1 eV.", "A label such as Au1 counts that element's sites, in the structure's order.", "The formation energy is relative to hcp Mg, fcc Au and hcp Zn.", "Our list of phases has no other structure of this formula, so none was compared."], "structure": {"cell": {"a": 13.349, "b": 4.42, "c": 5.583, "beta": 104.25}, "sites": [["Mg", "2a", 0, 0, 0], ["Au", "4i", 0.2035, 0, 0.3304], ["Au", "4i", 0.4043, 0, 0.1926], ["Zn", "2c", 0, 0, 0.5], ["Zn", "4i", 0.2124, 0, 0.8413], ["Zn", "4i", 0.3983, 0, 0.6747]], "relaxed_in": "r²SCAN", "before_relaxation": {"source": "a calculated one from the Alexandria database", "space_group": "C2/m", "cell": {"a": 13.76, "b": 4.433, "c": 5.665, "beta": 106.05}, "sites": [["Mg", "2a", 0, 0, 0], ["Au", "4i", 0.2056, 0, 0.3202], ["Au", "4i", 0.4056, 0, 0.1854], ["Zn", "2c", 0, 0, 0.5], ["Zn", "4i", 0.2097, 0, 0.8324], ["Zn", "4i", 0.3973, 0, 0.6673]]}}, "values": {"formation_energy_eV_per_atom": -0.261, "energy_above_hull_meV_per_atom": 29, "cohesive_energy_eV_per_atom": 2.54, "band_gap_eV": 0.0, "states_at_fermi_level_per_eV_per_atom": 0.23, "unenhanced_sommerfeld_coefficient_mJ_per_K2_per_mol_of_atoms": 0.55, "density_g_per_cm3": 11.85, "volume_Å3_per_atom": 15.96, "magnetic_order": "none", "formation_energy_with_spin_orbit_eV_per_atom": -0.271, "band_gap_with_spin_orbit_eV": 0.0, "states_at_fermi_level_with_spin_orbit_per_eV_per_atom": 0.24, "dimensions_of_bonding": 3, "is_polar": false, "nearest_neighbours_Å": {"Au–Zn": 2.56, "Mg–Zn": 2.79}, "neighbours": {"Mg": "8 Zn (2 at 2.79, 4 at 2.97 and 2 at 3.17 Å) and 6 Au (2 at 2.88 and 4 at 2.89 Å)", "Au1": "8 Zn at 2.59 to 3.09 Å, 1 Mg at 2.88 Å and 3 Au (1 at 2.96 and 2 at 2.98 Å) [anticuboctahedron]", "Au2": "8 Zn at 2.56 to 2.90 Å, 2 Mg at 2.89 Å and 1 Au at 2.96 Å", "Zn1": "2 Mg at 2.79 Å, 6 Zn (4 at 2.89 and 2 at 3.00 Å) and 6 Au (4 at 2.90 and 2 at 3.09 Å)", "Zn2": "7 Au at 2.68 to 2.83 Å, 4 Zn (3 at 2.86 and 1 at 3.00 Å) and 1 Mg at 3.17 Å", "Zn3": "6 Au at 2.56 to 2.87 Å, 3 Zn (1 at 2.86 and 2 at 2.89 Å) and 2 Mg at 2.97 Å"}, "lowest_mixture_of_other_formulas": [{"formula": "MgAu2Zn", "space_group": "P6_3/mmc", "share_of_atoms": 0.4, "formation_energy_eV_per_atom": -0.431, "structure_is_from": "OQMD"}, {"formula": "Au2Zn3", "space_group": "Cmcm", "share_of_atoms": 0.333, "formation_energy_eV_per_atom": -0.211, "structure_is_from": "Alexandria"}, {"formula": "AuZn3", "space_group": "Pm-3n", "share_of_atoms": 0.267, "formation_energy_eV_per_atom": -0.18, "structure_is_from": "the Materials Project"}], "energy_above_that_mixture_meV_per_atom": 29}, "notes_on_the_results": {"notes": ["No lower state came from starting with parallel spins."]}, "run_times": {"relaxation_and_ground_state": ["The learned potential PET-MAD, first guess at the structure, which DFT may not use (10 atoms): 8 s on 4 vCPUs (Intel Xeon).", "r²SCAN single point, 2 runs (10 atoms): 13 s (200 k-points, light settings) and 22 s (72 k-points, spin-polarised) on 4 vCPUs (AMD EPYC).", "r²SCAN single point, 3 runs (10 atoms): from 8 s (200 k-points, spin-polarised, light settings) to 13 s (588 k-points) on 16 vCPUs (AMD EPYC), summing to 30 s.", "r²SCAN relaxation, 2 runs (10 atoms, 6 steps): 8 s (240 k-points) and 29 s (588 k-points) on 16 vCPUs (AMD EPYC).", "r²SCAN single point with band energies (10 atoms, 315 k-points, bands at 433 k-points): 17 s on 16 vCPUs (AMD EPYC).", "r²SCAN single point with density of states (10 atoms, 128 k-points, 1,024-point k-mesh for the density of states): 13 s on 16 vCPUs (AMD EPYC).", "r²SCAN+SOC single point with density of states (10 atoms, 128 k-points, 1,024-point k-mesh for the density of states): 25 s on 16 vCPUs (AMD EPYC).", "Together these used 35 vCPU-minutes."]}}